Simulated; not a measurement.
{"material": "amorphous Hf₆₇Ti₂₇Zn₆ oxide", "nominal_atomic_percent": {"Hf": 22.79, "O": 65.99, "Ti": 9.18, "Zn": 2.04}, "how_its_cells_were_made": "The learned potential PET-MAD-S 1.6 cooled 6 melts of about 98 atoms (starting temperature 4200 to 4500 K) at 92 to 99 K/ps, with its pressure corrected to DFT's, to 45% of their starting temperature, and then to 300 K in a few ps. VASP, in r²SCAN+rVV10 without spin, then relaxed each glass's atoms and volume at 0 K. Springs kept the hot anions from pairing. So fast a quench leaves more disorder than a real glass has, and the composition may really crystallise or unmix.", "cell": "Number 6 of 6. One cell's values scatter about the glass's.", "atoms_in_the_cell": {"Hf": 22, "O": 64, "Ti": 9, "Zn": 2}, "structure": {"method": "A learned potential's quench, last relaxed in r²SCAN+rVV10 by our DFT code.", "cubic_cell_side_angstrom": 10.564, "positions_angstrom": {"Hf": [[0.41, 1.97, 7.12], [4.13, 9.93, 6.55], [10.46, 4.73, 9.02], [3.65, 7.19, 4.75], [1.03, 2.07, 4.07], [5.92, 4.9, 4.1], [0.74, 10.24, 10.16], [8.2, 2.67, 3.34], [7.64, 0.26, 8.03], [8.81, 10.41, 5.0], [5.43, 8.09, 9.76], [6.25, 8.57, 2.62], [7.8, 5.58, 0.51], [5.52, 5.35, 7.22], [2.61, 4.15, 2.06], [1.12, 5.2, 5.48], [2.95, 4.3, 9.14], [2.41, 7.4, 8.29], [3.5, 10.46, 2.02], [5.59, 3.22, 1.33], [1.28, 8.91, 3.84], [6.96, 8.09, 6.28]], "O": [[6.58, 4.11, 10.19], [5.22, 9.52, 1.01], [4.91, 8.05, 6.07], [5.43, 1.5, 0.01], [1.15, 3.6, 10.32], [0.07, 3.26, 5.48], [7.24, 1.02, 4.34], [6.64, 9.74, 9.47], [3.87, 8.9, 8.41], [10.27, 1.05, 0.65], [8.02, 1.3, 9.74], [9.14, 0.94, 6.65], [1.52, 5.78, 1.64], [0.86, 0.57, 8.51], [7.31, 1.86, 1.63], [3.95, 1.0, 7.81], [9.13, 4.0, 10.51], [2.29, 6.53, 6.5], [1.67, 8.37, 10.16], [10.2, 9.1, 4.77], [4.34, 5.47, 5.43], [2.92, 8.45, 2.38], [7.93, 4.14, 4.66], [2.6, 0.27, 0.28], [6.2, 10.11, 6.74], [4.46, 4.57, 2.61], [5.33, 6.99, 3.45], [4.31, 1.7, 2.42], [6.32, 7.16, 8.18], [1.61, 5.87, 9.35], [2.77, 9.07, 5.28], [9.21, 6.36, 9.45], [1.73, 6.85, 4.09], [9.53, 9.03, 9.93], [0.25, 8.88, 1.87], [4.57, 3.64, 8.09], [3.99, 5.98, 8.45], [9.7, 1.25, 3.8], [1.64, 3.57, 7.79], [0.56, 8.13, 7.8], [6.08, 2.94, 3.42], [6.69, 7.28, 0.62], [7.07, 4.72, 2.14], [7.5, 4.57, 7.68], [8.68, 7.0, 6.69], [6.8, 6.09, 5.63], [3.88, 7.1, 0.2], [7.42, 8.82, 4.41], [1.52, 2.47, 2.02], [10.3, 5.27, 7.07], [9.96, 5.78, 4.62], [9.12, 6.71, 1.68], [4.46, 1.21, 5.43], [1.93, 0.2, 3.25], [1.55, 1.15, 5.72], [6.73, 2.06, 7.76], [5.07, 9.99, 3.49], [3.75, 3.68, 0.34], [9.83, 3.62, 2.48], [7.86, 9.58, 1.68], [5.7, 3.6, 5.83], [2.04, 3.97, 4.04], [8.48, 9.18, 7.27], [9.53, 3.02, 8.3]], "Ti": [[10.55, 2.77, 0.91], [6.88, 0.46, 0.42], [5.45, 1.24, 3.94], [8.69, 5.27, 5.99], [5.11, 2.32, 6.94], [2.33, 7.38, 0.97], [7.78, 3.22, 8.94], [9.25, 8.48, 1.13], [9.48, 7.8, 8.22]], "Zn": [[10.3, 5.58, 2.73], [3.91, 0.81, 9.62]]}}, "density": {"method": "The volume that VASP's r²SCAN+rVV10 gave after the learned potential's quench.", "known_error": "It was 4% from the measured density (root mean square) in 45 oxide glasses and dense films.", "g_per_cm3": 7.76}, "thermal_conductivity": {"method": "Calculated by the harmonic theory of Allen and Feldman, in r²SCAN+rVV10 without spin, by our plane-wave PAW DFT code. That relaxed the cell's atoms again at its volume, to 0.003 eV/Å, and found its force constants by perturbation theory, at 500 eV and Γ. They were interpolated to 4×4×4 wavevectors, with the long-ranged forces of the Born charges. A mode's diffusivity sums its couplings to the others by the heat flux, and we gave that sum's delta function a Gaussian's standard deviation of 1.2 meV, which is four spacings of the lower half of the modes. The modes have Bose–Einstein statistics, and the structure is frozen at every temperature. Anharmonicity, the long free paths of sound waves, any electrons' heat and a film's interfaces are left out.", "known_error": "It usually reads low, and it failed its check on films. For about 55 bulk oxide glasses at room temperature, it gave a median 0.8 of the measured value, and 0.65 to 1.1 for eight in ten. About a quarter of those were measured as diffusivities, which we multiplied by our own heat capacities. For 19 oxide and nitride films the median was 0.8 too, but that range was 0.5 to 1.6, and it predicted the changes between one laboratory's films no better than assuming none. In–Zn and In–Ga–Zn oxides read 0.45 to 0.75, and no oxide of Hf or Zr could be checked. Other temperatures are nearly unchecked, and the cold values can be much lower still, as Si₃N₄'s was at 100 K.", "at_300_k_w_per_m_k": 0.848, "along_x_y_and_z_at_300_k_w_per_m_k": [0.864, 0.83, 0.848], "by_temperature_w_per_m_k": {"100 K": 0.402, "150 K": 0.563, "200 K": 0.688, "250 K": 0.78, "300 K": 0.848, "400 K": 0.934, "500 K": 0.982, "600 K": 1.01}}, "dielectric_response": {"method": "Perturbation theory in r²SCAN+rVV10 by our DFT code, on a shifted 2×2×2 mesh, with the ions' part from the harmonic modes at Γ. One soft mode can dominate that part in a cell.", "known_error": "These weren't themselves checked against measurements. In 356 oxide cells both constants were a median 2% above those of a method in VASP, whose static constant erred by about 25% against measured oxides. That one was 1.6 to 1.8 times too high for five of nine films with much La or Zr, and only 0.4 to 0.6 of the four highest measured constants, those of Nb₂O₅, SrTa₂O₆, LaLuO₃ and a bismuth borate.", "electronic_dielectric_constant": 4.6, "static_dielectric_constant": 21.4, "mean_born_charges_e": {"Hf": 5.11, "O": -2.49, "Ti": 4.72, "Zn": 2.31}}, "run_times": ["r²SCAN+rVV10 relaxation, perturbation theory with a field and Allen–Feldman sums in our DFT code (97 atoms): 617 s on 16 vCPUs (AMD EPYC)."]}